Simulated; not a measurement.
{"formula": "CeNiC2", "space_group": "Amm2", "property": "relaxed structure and ground state", "method": {"name": "r²SCAN0", "program": "dft", "in_general": "The crystal is relaxed with density functional theory in a plane-wave PAW code, using r²SCAN0, a hybrid of r²SCAN with a quarter of exact exchange, with spin. DFT starts from a learned potential's guess (PET-MAD or PET-OMat) where that lies near the starting structure, and from the starting structure too where the guess goes far. A few collinear magnetic orders are tried wherever a moment survives, and the relaxation keeps the starting symmetry unless such an order lowers it. All this is at 0 K, for perfectly ordered crystals, without zero-point energy, spin–orbit coupling, a Hubbard U or long-range dispersion forces. Here r²SCAN relaxes each crystal first and searches its magnetic orders. r²SCAN0 then relaxes it again on a coarser k-mesh, and its energy is corrected to the usual mesh by the change that r²SCAN shows between the two. In HSE06, where we tested it, that leaves an error of about 2 meV per atom in an insulator, and up to 20 in a metal. Where both functionals give a crystal no moments and a gap of over 0.15 eV, and r²SCAN shows that the coarser mesh displaces its structure, that is corrected in the same way.", "caveats": ["Elemental Ni's magnetic order and energy are in doubt, since its d orbitals have several states. In our tests in HSE06, a ferromagnet of lower symmetry lay 0.05 eV per atom below the cubic one that was compared.", "Elemental Ce has several states of the f electrons in r²SCAN0, and we haven't checked that the lowest is found. So a formation energy is less sure than usual."]}, "notes": ["Ce's 4f electrons are in the valence. Functionals often place such levels poorly, and we haven't tested r²SCAN0 on them.", "r²SCAN0 began from r²SCAN's result, and ran on a coarser k-mesh. Its energy is corrected to the usual mesh by the change that r²SCAN shows between the two, which in a metal leaves it uncertain by 5 to 20 meV per atom.", "Elemental Ni's magnetic order and energy are in doubt, since its d orbitals have several states. In our tests in HSE06, a ferromagnet of lower symmetry lay 0.05 eV per atom below the cubic one that was compared.", "Elemental Ce has several states of the f electrons in r²SCAN0, and we haven't checked that the lowest is found. So a formation energy is less sure than usual."], "structure": {"cell": {"a": 3.892, "b": 4.506, "c": 6.121}, "sites": [["Ce", "2a", 0, 0, 0], ["Ni", "2b", 0.5, 0, 0.3934], ["C", "4e", 0.5, 0.1492, 0.6977]], "relaxed_in": "r²SCAN0", "starting_structure": "a calculated one from the Materials Project", "before_relaxation": {"space_group": "Amm2", "cell": {"a": 3.863, "b": 4.509, "c": 6.059}, "sites": [["Ce", "2a", 0, 0, 0], ["Ni", "2b", 0.5, 0, 0.3945], ["C", "4e", 0.5, 0.1526, 0.7037]]}}, "values": {"volume_Å3_per_atom": 13.42, "density_g_per_cm3": 6.89, "formation_energy_eV_per_atom": -0.367, "band_gap_eV": 0.0, "magnetic_order": "antiferromagnetic", "net_spin_moment_μB_per_formula_unit": 0.0, "largest_atomic_spin_moment_μB": 0.98}, "notes_on_the_results": {"notes": ["Relaxed CeNiC₂: space group Amm2, 4 atoms in the primitive cell, 13.42 Å³ per atom, 6.89 g/cm³", "Neighbours: Ce has 8 C (4 at 2.77 and 4 at 2.78 Å), 6 Ni (4 at 3.05 and 2 at 3.10 Å) and 6 Ce (4 at 3.80 and 2 at 3.89 Å). Ni has 4 C at 1.98 Å and 6 Ce (4 at 3.05 and 2 at 3.10 Å). C has 1 C at 1.34 Å, 2 Ni at 1.98 Å and 4 Ce (2 at 2.77 and 2 at 2.78 Å). The shortest Ni–Ni distance is 3.80 Å.", "Formation energy: −0.367 eV per atom, from distorted fcc Ce (space group I4/mmm, ferromagnetic in the lowest state that our search found in r²SCAN0), fcc Ni (space group Fm-3m, antiferromagnetic in the lowest state that our search found in r²SCAN0, unlike the real metal) and graphite (space group P6_3/mmc).", "Magnetism: undecided, since the states that were compared may fill their orbitals differently. The results here are for the one that ends lowest, which is antiferromagnetic, with no net moment. That doubt is from r²SCAN's search. Spins are opposed in all of the Ce–Ce pairs at 3.80 Å and in all at 3.89 Å. The spins form alternating (102) layers, 2.4 Å apart. The moments within atomic spheres, whose radii are about 0.4 of each atom's shortest bond and so grow with it, are Ce ±0.98 μB. r²SCAN searched the magnetic orders from ten collinear starts, and its best with opposed spins was then relaxed in r²SCAN0 too. In r²SCAN0 that lies 0.8 meV per Ce above parallel spins, give or take 80 on these k-meshes, which is too little to rank them. The order that can't be ranked against this one has a net moment.", "r²SCAN had relaxed the crystal to 13.18 Å³ per atom.", "Band gap (r²SCAN0): none, so it is a metal."]}, "run_times": {"this_calculation": ["r²SCAN single point, 14 runs: from 17 s (4 atoms, 576 k-points, light settings) to 7.1 min (8 atoms, 300 k-points, spin-polarised, light settings) on 4 vCPUs, summing to 23 min.", "r²SCAN single point, 6 runs (spin-polarised): from 16 s (16 atoms, 144 k-points, light settings) to 11 min (4 atoms, 4,050 k-points) on 16 vCPUs, summing to 14 min.", "r²SCAN relaxation (4 atoms, 672 k-points, spin-polarised, 7 steps): 2.9 min on 4 vCPUs (AMD EPYC).", "r²SCAN relaxation, 2 runs (spin-polarised): 43 s (8 atoms, 360 k-points, 6 steps) and 5.2 min (4 atoms, 4,032 k-points, 10 steps) on 16 vCPUs (AMD EPYC).", "r²SCAN0 single point, 4 runs (spin-polarised): from 6.0 min (4 atoms, 8×8×8 k-mesh) to 20 min (8 atoms, 256 k-points) on 16 vCPUs, summing to 40 min.", "PBEsol+U single point, 4 runs (spin-polarised): from 4 s (4 atoms, 48 k-points) to 8 s (8 atoms, 32 k-points) on 4 vCPUs (AMD EPYC), summing to 21 s.", "PBEsol+U search for the lowest filling of the orbitals, 2 runs (spin-polarised, light settings): 6 s (4 atoms, 48 k-points) and 14 s (8 atoms, 32 k-points) on 4 vCPUs (AMD EPYC).", "r²SCAN0 relaxation, 2 runs (spin-polarised): 40 min (4 atoms, 8×8×8 k-mesh, 9 steps) and 57 min (8 atoms, 256 k-points, 7 steps) on 16 vCPUs (AMD EPYC).", "Together these used 43 vCPU-hours."]}}